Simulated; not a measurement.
{"material": "amorphous SiO₂/largely crystalline HfO₂ with an oxide layer of 75% Be and 25% Mg", "family": "dipole layers between amorphous silica and largely crystalline hafnia", "design": {"dopant": "Be", "codopant": "Mg", "share": 25}, "added_cations_1e14_per_cm2": {"Be": 5.44, "Mg": 1.81}, "method": "Learned potentials made this structure. NEP89 quenched the two films, and PET-MAD relaxed them, and then, with every mass set to 25 u, melted the middle of the stack at 5000 K, held it at 3200 K for 4.5 ps, cooled it to 1400 K in 9 ps and then to 100 K, and relaxed it. r²SCAN at 500 eV (PAW, Γ point, dipole correction) then relaxed it for up to 12 steps, towards 0.12 eV/Å. Atoms tagged 0 stayed where the potentials put them, and those tagged 2 moved as one body. The undoped stacks' and crystalline oxides' values were calculated beforehand in the DFT code, with the same PAW files. A threshold shift is the vacuum step of a blank, which is the same stack with a layer of HfO₂, less this stack's.", "check_against_measurements": "This method missed its check: for six elements, differences between mean shifts were 0.32 V off, where 0.25 was allowed and predicting no change gives 0.44. That supports a large change's direction, and not its size. The other quantities are unchecked. No measured shift was compared for Be.", "limits": "There is no silicon channel, gate metal or fixed charge, and the layer was put at the interface by hand. The potentials have no explicit long-range electrostatics. PET-MAD's energies favour large dipoles more than r²SCAN's do, so it probably exaggerates differences between layers. The slab's free faces can set its gap. The melt's height is fixed by an assumed volume for each oxide, which the added thickness mostly repeats.", "note": "This is one small glass. Its step scatters from glass to glass by 0.6 to 1.2 V, depending on the layer, so only the mean of many is a prediction. A state's shares are as the DFT code divides it among the atoms, and another division would give other shares.", "zero_of_the_shifts": "The blank only adds HfO₂ to HfO₂, which should shift nothing, yet its vacuum step lies 0.26 ± 0.05 V from that of the stack with no layer, for an unknown cause. So the zero of these shifts is unsure by about that much, and those from the blank were mostly more negative than the measured ones.", "threshold_shift_of_all_cells_V": {"mean": 0.016, "standard_error": 0.08, "cells": 127, "mean_from_the_stack_with_no_layer": 0.277}, "r2SCAN": {"vacuum_step_hafnia_less_silica_eV": -2.084, "slab_gap_eV": 3.72, "highest_filled_state_shares": {"O": 0.94, "Si": 0.04, "Hf": 0.0, "Be": 0.0, "Mg": 0.01}, "lowest_empty_state_shares": {"O": 0.39, "Si": 0.0, "Hf": 0.61, "Be": 0.0, "Mg": 0.0}, "threshold_shift_V": 0.745, "largest_force_left_eV_per_angstrom": 0.101, "dopants": {"Be": {"effective_coordination_number": 3.33, "oxygen_bond_angstrom": 1.587, "share_of_its_oxygens_on_Si": 0.5, "share_of_its_oxygens_on_Hf": 0.72}, "Mg": {"effective_coordination_number": 4.13, "oxygen_bond_angstrom": 2.07, "share_of_its_oxygens_on_Si": 0.7, "share_of_its_oxygens_on_Hf": 0.5}}, "Si_O_Si_bridges": 41, "oxygens_on_one_Si": 14, "O_O_bonds": 0}, "structure_from_the_learned_potentials": {"cell_angstrom": [10.5, 10.5, 28.0], "elements": "O Si O O O O Si O O O Si O O O Si O O Si O Si O Si O O O Si O Si Si O Si Si O O O O Si O O O O O Si O O O O O Si Si Si Si O O O O O O O O Si O O Si Si Si O O Si O Si O Hf O O O Hf Hf Hf O O O Hf Hf O O O Hf Hf O O Hf O O O O Hf O O Hf Hf Hf O O O O O O Hf O Hf O O O O O Hf O Hf Hf O Hf O Hf O O O O O O Hf O Hf O O O O O Hf Hf O O O O Be O O Be O Be O O O O Be Mg Be Mg O Be", "tags": "1010111101100101101110101000101111011100001000010010101001000001011011002222222111221221121211111221122211222111212121212121212122112212121112111111111111111111", "positions_angstrom": [[6.716, 10.015, 15.863], [9.276, 6.598, 8.919], [2.932, 10.394, 11.461], [2.996, 5.014, 5.202], [7.058, 2.432, 11.362], [4.509, 9.147, 15.066], [8.752, 5.582, 14.282], [9.873, 8.464, 12.422], [1.563, 6.036, 6.933], [8.95, 6.505, 10.474], [10.235, 9.42, 13.712], [9.256, 2.443, 7.486], [2.486, 1.594, 8.926], [5.169, 1.264, 14.702], [8.118, 1.306, 7.375], [7.43, 10.304, 10.896], [4.768, 6.11, 14.855], [5.619, 5.34, 8.473], [5.152, 0.972, 10.345], [4.202, 10.173, 10.474], [8.502, 3.96, 14.022], [3.418, 9.474, 7.456], [0.82, 1.471, 10.825], [8.483, 7.932, 8.4], [1.947, 7.152, 13.673], [4.455, 5.193, 5.905], [5.246, 6.572, 5.542], [1.819, 4.564, 6.269], [5.632, 10.245, 14.601], [4.248, 5.209, 7.562], [1.707, 0.77, 12.036], [1.473, 2.566, 9.773], [10.134, 5.771, 15.206], [2.108, 4.549, 13.293], [0.328, 7.123, 8.865], [7.362, 7.865, 11.973], [6.573, 9.248, 11.753], [2.207, 3.63, 10.764], [0.644, 3.569, 8.773], [4.739, 2.2, 7.619], [10.146, 8.079, 6.491], [4.772, 8.794, 6.88], [8.869, 7.291, 11.889], [6.522, 4.073, 7.954], [7.016, 1.912, 6.341], [3.622, 9.763, 9.058], [6.17, 6.789, 8.0], [6.26, 9.875, 13.203], [5.922, 2.996, 6.863], [5.887, 7.631, 6.627], [6.791, 1.24, 10.356], [8.675, 8.676, 6.975], [0.856, 10.427, 13.098], [8.685, 10.321, 7.024], [10.292, 2.73, 15.508], [0.257, 4.085, 6.166], [2.465, 3.141, 6.79], [9.251, 6.072, 12.852], [2.119, 8.528, 7.309], [7.323, 1.287, 8.79], [10.026, 3.853, 7.619], [3.101, 0.407, 6.723], [5.366, 3.873, 5.603], [4.889, 5.237, 11.596], [0.922, 7.451, 7.372], [8.706, 3.055, 15.358], [6.154, 5.362, 12.6], [9.201, 5.213, 8.02], [2.779, 3.45, 12.272], [5.363, 5.268, 10.05], [3.167, 1.871, 7.471], [7.318, 8.254, 6.137], [9.77, 2.381, 21.269], [8.415, 9.385, 22.729], [3.165, 5.881, 22.739], [8.415, 5.88, 22.731], [9.783, 5.88, 21.262], [7.114, 4.128, 22.368], [9.783, 9.382, 21.26], [9.442, 5.997, 19.141], [3.669, 7.941, 17.038], [6.091, 7.303, 17.568], [1.868, 7.63, 22.369], [7.12, 7.631, 22.36], [1.789, 6.371, 15.989], [8.357, 0.645, 20.779], [5.965, 2.383, 22.797], [0.556, 2.307, 17.486], [7.858, 7.43, 18.661], [3.107, 4.123, 20.788], [9.547, 2.214, 19.063], [1.86, 0.633, 22.376], [6.926, 9.445, 18.619], [4.032, 9.373, 19.084], [7.016, 5.49, 18.761], [7.955, 3.885, 16.547], [3.37, 7.442, 15.109], [0.713, 2.381, 22.798], [5.636, 4.128, 20.984], [5.917, 2.314, 16.313], [3.175, 4.044, 18.491], [4.531, 5.881, 21.266], [0.387, 4.128, 20.986], [5.975, 5.886, 22.789], [2.391, 2.008, 12.87], [9.138, 0.42, 16.93], [3.119, 7.633, 20.785], [5.635, 0.635, 20.984], [4.518, 2.382, 21.275], [10.216, 4.202, 17.661], [3.186, 0.82, 18.667], [4.332, 5.892, 19.116], [5.976, 9.379, 22.79], [1.432, 0.34, 17.491], [5.646, 7.632, 20.972], [5.705, 3.702, 14.878], [7.114, 0.634, 22.368], [4.638, 0.728, 17.253], [4.53, 9.383, 21.268], [10.447, 9.354, 17.193], [3.156, 2.384, 22.757], [2.889, 7.403, 18.77], [8.358, 4.122, 20.78], [8.353, 3.992, 18.551], [0.724, 5.884, 22.793], [0.37, 8.593, 15.069], [3.164, 9.384, 22.74], [4.33, 2.448, 19.166], [0.387, 0.635, 20.985], [3.106, 0.645, 20.79], [5.339, 9.191, 17.298], [4.891, 4.428, 17.164], [1.862, 4.128, 22.375], [8.407, 2.383, 22.748], [9.202, 7.633, 17.16], [0.397, 7.632, 20.976], [7.042, 2.195, 18.186], [8.37, 7.633, 20.775], [8.128, 0.58, 18.721], [0.212, 6.139, 17.463], [1.868, 2.437, 18.983], [0.723, 9.378, 22.792], [1.84, 5.643, 18.665], [9.57, 9.508, 19.092], [5.041, 4.79, 15.662], [4.391, 3.695, 12.094], [1.119, 8.012, 18.104], [2.466, 6.022, 12.783], [7.422, 6.296, 14.772], [0.799, 7.014, 14.812], [8.999, 10.161, 14.347], [3.663, 6.204, 11.898], [7.705, 1.776, 15.28], [5.131, 8.962, 11.062], [8.211, 0.245, 15.503], [6.36, 3.26, 12.966], [6.154, 5.999, 14.001], [1.232, 4.229, 15.099], [2.15, 3.467, 16.732], [5.616, 5.784, 18.088]]}, "structure_after_r2SCAN": {"cell_angstrom": [10.5, 10.5, 28.0], "elements": "O Si O O O O Si O O O Si O O O Si O O Si O Si O Si O O O Si O Si Si O Si Si O O O O Si O O O O O Si O O O O O Si Si Si Si O O O O O O O O Si O O Si Si Si O O Si O Si O Hf O O O Hf Hf Hf O O O Hf Hf O O O Hf Hf O O Hf O O O O Hf O O Hf Hf Hf O O O O O O Hf O Hf O O O O O Hf O Hf Hf O Hf O Hf O O O O O O Hf O Hf O O O O O Hf Hf O O O O Be O O Be O Be O O O O Be Mg Be Mg O Be", "tags": "1010111101100101101110101000101111011100001000010010101001000001011011002222222111221221121211111221122211222111212121212121212122112212121112111111111111111111", "positions_angstrom": [[6.749, 9.904, 15.767], [9.276, 6.598, 8.919], [2.962, 10.344, 11.464], [2.996, 5.014, 5.202], [7.151, 2.367, 11.34], [4.577, 8.987, 14.925], [8.794, 5.48, 14.237], [9.942, 8.414, 12.315], [1.563, 6.036, 6.933], [8.935, 6.458, 10.462], [10.274, 9.337, 13.631], [9.256, 2.443, 7.486], [2.486, 1.594, 8.926], [5.119, 1.146, 14.696], [8.118, 1.306, 7.375], [7.466, 10.228, 10.816], [4.804, 5.964, 14.798], [5.619, 5.34, 8.473], [5.186, 0.928, 10.376], [4.23, 10.13, 10.473], [8.544, 3.866, 13.918], [3.418, 9.474, 7.456], [0.837, 1.449, 10.828], [8.483, 7.932, 8.4], [1.938, 7.08, 13.587], [4.455, 5.193, 5.905], [5.246, 6.572, 5.542], [1.819, 4.564, 6.269], [5.646, 10.156, 14.524], [4.248, 5.209, 7.562], [1.736, 0.73, 12.018], [1.467, 2.552, 9.765], [10.185, 5.62, 15.147], [2.15, 4.498, 13.228], [0.328, 7.123, 8.865], [7.395, 7.835, 11.999], [6.607, 9.205, 11.703], [2.244, 3.602, 10.732], [0.644, 3.569, 8.773], [4.739, 2.2, 7.619], [10.146, 8.079, 6.491], [4.772, 8.794, 6.88], [8.894, 7.252, 11.866], [6.522, 4.073, 7.954], [7.016, 1.912, 6.341], [3.622, 9.763, 9.058], [6.17, 6.789, 8.0], [6.295, 9.92, 13.111], [5.922, 2.996, 6.863], [5.887, 7.631, 6.627], [6.828, 1.186, 10.346], [8.675, 8.676, 6.975], [0.901, 10.378, 13.091], [8.685, 10.321, 7.024], [10.325, 2.591, 15.39], [0.257, 4.085, 6.166], [2.465, 3.141, 6.79], [9.296, 6.049, 12.841], [2.119, 8.528, 7.309], [7.323, 1.287, 8.79], [10.026, 3.853, 7.619], [3.101, 0.407, 6.723], [5.366, 3.873, 5.603], [4.93, 5.209, 11.588], [0.922, 7.451, 7.372], [8.742, 2.924, 15.236], [6.216, 5.315, 12.563], [9.201, 5.213, 8.02], [2.833, 3.397, 12.225], [5.38, 5.259, 10.045], [3.167, 1.871, 7.471], [7.318, 8.254, 6.137], [9.798, 2.186, 21.145], [8.443, 9.19, 22.605], [3.193, 5.686, 22.615], [8.443, 5.685, 22.606], [9.811, 5.685, 21.138], [7.142, 3.933, 22.244], [9.811, 9.187, 21.136], [9.472, 5.814, 19.027], [3.7, 7.807, 16.902], [6.115, 7.116, 17.467], [1.896, 7.435, 22.245], [7.148, 7.436, 22.236], [1.836, 6.251, 15.89], [8.385, 0.45, 20.655], [5.993, 2.188, 22.673], [0.595, 2.129, 17.357], [7.89, 7.245, 18.542], [3.135, 3.928, 20.664], [9.585, 2.021, 18.945], [1.888, 0.438, 22.252], [6.969, 9.257, 18.507], [4.073, 9.173, 18.976], [7.057, 5.3, 18.647], [8.03, 3.753, 16.445], [3.414, 7.314, 14.978], [0.741, 2.186, 22.674], [5.664, 3.933, 20.86], [5.933, 2.196, 16.23], [3.209, 3.858, 18.372], [4.559, 5.686, 21.142], [0.415, 3.933, 20.862], [6.003, 5.691, 22.665], [2.435, 1.967, 12.845], [9.179, 0.251, 16.808], [3.147, 7.438, 20.66], [5.663, 0.44, 20.86], [4.546, 2.187, 21.151], [10.28, 4.02, 17.59], [3.213, 0.623, 18.548], [4.376, 5.702, 18.988], [6.004, 9.184, 22.666], [1.468, 0.158, 17.377], [5.674, 7.438, 20.848], [5.791, 3.579, 14.774], [7.142, 0.439, 22.244], [4.672, 0.525, 17.178], [4.558, 9.188, 21.144], [10.49, 9.18, 17.085], [3.184, 2.189, 22.633], [2.936, 7.228, 18.635], [8.386, 3.927, 20.656], [8.405, 3.818, 18.44], [0.752, 5.689, 22.669], [0.368, 8.472, 14.989], [3.192, 9.189, 22.616], [4.362, 2.258, 19.047], [0.415, 0.44, 20.861], [3.134, 0.45, 20.666], [5.388, 9.017, 17.187], [4.943, 4.216, 17.052], [1.89, 3.933, 22.251], [8.435, 2.188, 22.624], [9.241, 7.459, 17.064], [0.425, 7.437, 20.852], [7.091, 2.023, 18.063], [8.398, 7.438, 20.651], [8.166, 0.398, 18.594], [0.259, 5.966, 17.36], [1.903, 2.258, 18.85], [0.751, 9.183, 22.668], [1.894, 5.465, 18.534], [9.606, 9.34, 18.977], [5.079, 4.632, 15.558], [4.438, 3.661, 12.058], [1.158, 7.843, 18.018], [2.47, 5.966, 12.703], [7.471, 6.179, 14.759], [0.837, 6.897, 14.739], [9.007, 10.048, 14.229], [3.718, 6.188, 11.902], [7.732, 1.655, 15.163], [5.156, 8.902, 11.032], [8.239, 0.127, 15.394], [6.475, 3.24, 12.889], [6.203, 5.904, 13.984], [1.286, 4.085, 14.995], [2.194, 3.3, 16.608], [5.661, 5.603, 17.984]]}, "run_times": ["melt and quench of 2 cells with the learned potential PET-MAD, 64 runs (160 atoms): 1,995 to 9,053 s each on 4 vCPUs (AMD EPYC, Intel Xeon).", "r²SCAN relaxation, 128 runs (160 atoms): 138 to 1,126 s each on 16 vCPUs (AMD EPYC, Intel Xeon).", "HSE06 single point, 4 runs (160 atoms): 583 to 738 s each on 16 vCPUs (Intel Xeon)."]}